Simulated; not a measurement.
{"material": "amorphous SiO₂/largely crystalline HfO₂ with an oxide layer of 75% Dy and 25% Sm", "family": "dipole layers between amorphous silica and largely crystalline hafnia", "design": {"dopant": "Dy", "codopant": "Sm", "share": 25}, "added_cations_1e14_per_cm2": {"Dy": 5.44, "Sm": 1.81}, "method": "Learned potentials made this structure. NEP89 quenched the two films, and PET-MAD relaxed them, and then, with every mass set to 25 u, melted the middle of the stack at 5000 K, held it at 3200 K for 4.5 ps, cooled it to 1400 K in 9 ps and then to 100 K, and relaxed it. r²SCAN in our DFT code at 500 eV (PAW, Γ point, dipole correction) then relaxed it for up to 12 steps, towards 0.12 eV/Å. Atoms tagged 0 stayed where the potentials put them, and those tagged 2 moved as one body. The undoped stacks' and crystalline oxides' values were calculated beforehand in our DFT code, with the same PAW files. A threshold shift is the vacuum step of a blank, which is the same stack with a layer of HfO₂, less this stack's. The learned potential is poor for open 4f shells, so it melted Y in place of Dy, and only the DFT relaxation tells the two apart. There Dy is trivalent, with its 4f electrons held in the core, so their levels are left out of the gap. The learned potential is poor for open 4f shells, so it melted Y in place of Sm, and only the DFT relaxation tells the two apart. There Sm is trivalent, with its 4f electrons held in the core, so their levels are left out of the gap.", "check_against_measurements": "This method missed its check: for six elements, differences between mean shifts were 0.32 V off, where 0.25 was allowed and predicting no change gives 0.44. That supports a large change's direction, and not its size. The other quantities are unchecked. Measured with Dy alone, in other stacks: about −0.25 V from a 1 nm cap, of which an unknown share reached the interface (Van Elshocht et al., Journal of Vacuum Science and Technology B 27, 209, 2009). No measured shift was compared for Sm.", "limits": "There is no silicon channel, gate metal or fixed charge, and the layer was put at the interface by hand. The potentials have no explicit long-range electrostatics. PET-MAD's energies favour large dipoles more than r²SCAN's do, so it probably exaggerates differences between layers. The slab's free faces can set its gap. The melt's height is fixed by an assumed volume for each oxide, which the added thickness mostly repeats.", "note": "This is one small glass. Its step scatters from glass to glass by 0.6 to 1.2 V, depending on the layer, so only the mean of many is a prediction. A state's shares are as our DFT code divides it among the atoms, and another division would give other shares.", "caution": "Some of these results are doubtful; see the notes after them.", "zero_of_the_shifts": "The blank only adds HfO₂ to HfO₂, which should shift nothing, yet its vacuum step lies 0.26 ± 0.05 V from that of the stack with no layer, for an unknown cause. So the zero of these shifts is unsure by about that much, and those from the blank were mostly more negative than the measured ones.", "threshold_shift_of_all_cells_V": {"mean": -0.396, "standard_error": 0.062, "cells": 128, "mean_from_the_stack_with_no_layer": -0.131}, "r2SCAN": {"vacuum_step_hafnia_less_silica_eV": -0.907, "slab_gap_eV": 4.113, "highest_filled_state_shares": {"Si": 0.0, "O": 0.95, "Hf": 0.05, "Dy": 0.0, "Sm": 0.0}, "lowest_empty_state_shares": {"Si": 0.0, "O": 0.38, "Hf": 0.62, "Dy": 0.0, "Sm": 0.0}, "threshold_shift_V": -1.114, "largest_force_left_eV_per_angstrom": 0.561, "dopants": {"Dy": {"effective_coordination_number": 5.52, "oxygen_bond_angstrom": 2.283, "share_of_its_oxygens_on_Si": 0.52, "share_of_its_oxygens_on_Hf": 0.48}, "Sm": {"effective_coordination_number": 3.97, "oxygen_bond_angstrom": 2.219, "share_of_its_oxygens_on_Si": 0.71, "share_of_its_oxygens_on_Hf": 0.57}}, "Si_O_Si_bridges": 39, "oxygens_on_one_Si": 18, "O_O_bonds": 0}, "structure_from_the_learned_potentials": {"cell_angstrom": [10.5, 10.5, 29.0], "elements": "Si O O Si O O Si O O O O O O O O O O O Si Si O Si O O O O Si Si O O Si O O Si Si O Si O Si Si O O O O Si Si O O O O O O O Si Si O O O Si Si Si O O Si O O O Si O O O Si O Hf Hf O Hf O O O Hf O O Hf O O O O O O Hf Hf Hf O O O O Hf O Hf Hf O O Hf Hf O O Hf O Hf Hf O Hf O Hf O Hf O O O O O Hf O O Hf O O O Hf O O O O O O O O O O O Hf O Hf O Dy Dy O O Dy Dy O O O O Sm O O O O Sm Dy O Dy", "tags": "11011001011100100110111101100100010001010000011110010010001101101000101011122212211221222112121122221112122112222112111122112212112121122122111211111111111111111111", "positions_angstrom": [[4.996, 9.435, 10.94], [3.485, 6.674, 9.7], [6.627, 9.704, 5.31], [8.06, 8.451, 15.122], [7.242, 7.341, 19.019], [6.718, 4.893, 7.504], [4.509, 2.993, 8.217], [5.872, 2.95, 9.104], [7.6, 8.615, 7.601], [5.282, 8.981, 18.118], [3.774, 0.205, 15.809], [6.362, 9.278, 10.087], [5.556, 5.339, 5.166], [1.045, 4.351, 5.827], [3.874, 9.88, 9.83], [8.348, 3.036, 8.167], [1.243, 9.675, 5.441], [7.62, 4.605, 10.117], [0.517, 6.235, 10.797], [0.204, 8.68, 6.217], [0.467, 2.231, 18.655], [3.015, 9.288, 15.398], [8.869, 3.209, 13.008], [7.048, 5.93, 12.324], [4.457, 6.346, 7.286], [9.014, 7.18, 14.743], [3.369, 6.726, 11.301], [7.862, 9.688, 6.386], [9.864, 2.401, 6.13], [10.258, 2.847, 10.752], [4.021, 10.445, 8.326], [7.293, 3.114, 5.718], [2.915, 6.08, 5.193], [1.035, 3.303, 9.808], [3.371, 5.82, 8.349], [4.822, 3.277, 6.637], [7.117, 3.914, 8.747], [8.976, 9.408, 9.682], [1.555, 5.878, 6.083], [7.961, 5.937, 11.001], [3.652, 4.265, 8.766], [3.831, 10.454, 5.206], [1.917, 5.953, 7.664], [3.85, 1.557, 8.416], [6.113, 4.17, 6.165], [10.329, 2.852, 12.399], [4.414, 8.022, 11.612], [9.563, 5.929, 11.536], [4.851, 0.062, 12.078], [1.891, 1.73, 6.059], [5.171, 9.845, 7.345], [0.773, 4.022, 13.089], [8.015, 0.734, 6.875], [0.844, 2.901, 6.563], [6.866, 8.616, 18.034], [9.223, 9.119, 5.708], [2.683, 10.059, 7.491], [0.941, 3.118, 8.177], [0.032, 8.967, 9.409], [7.635, 8.607, 9.265], [2.395, 0.167, 6.004], [1.775, 6.821, 11.712], [9.304, 9.478, 15.306], [8.362, 2.306, 6.696], [0.987, 9.9, 10.278], [4.749, 7.971, 5.287], [0.517, 7.113, 5.825], [4.431, 6.442, 5.672], [7.713, 7.121, 9.908], [0.293, 8.938, 7.824], [2.231, 2.446, 10.478], [5.069, 9.499, 5.746], [2.337, 7.738, 19.51], [5.567, 2.089, 19.218], [0.757, 9.12, 19.543], [3.682, 9.121, 22.014], [4.799, 7.372, 22.303], [6.164, 0.369, 23.775], [9.855, 7.069, 17.32], [3.68, 5.626, 22.015], [4.797, 0.371, 22.3], [2.771, 4.154, 16.195], [7.489, 4.873, 18.478], [7.463, 9.115, 23.404], [3.682, 2.123, 22.013], [6.864, 1.651, 14.593], [8.932, 5.618, 22.015], [6.208, 2.115, 21.817], [8.607, 0.365, 23.826], [1.113, 6.306, 15.022], [9.023, 6.199, 18.798], [2.214, 9.119, 23.408], [1.572, 5.727, 19.828], [3.358, 3.873, 23.827], [5.527, 2.51, 17.171], [5.193, 3.856, 20.098], [8.607, 3.864, 23.825], [4.796, 3.874, 22.301], [8.612, 7.367, 23.832], [7.459, 2.114, 23.401], [2.004, 1.963, 19.839], [4.904, 0.394, 20.157], [3.432, 2.08, 18.42], [2.211, 2.121, 23.403], [3.67, 2.252, 16.292], [0.915, 3.872, 23.777], [8.933, 9.115, 22.014], [3.259, 6.155, 16.674], [2.322, 3.937, 20.071], [10.051, 7.367, 22.306], [10.047, 3.866, 22.302], [0.962, 9.11, 21.824], [7.462, 5.616, 23.404], [9.827, 4.177, 16.308], [4.019, 9.066, 19.642], [3.363, 7.374, 23.834], [0.324, 7.93, 15.852], [1.676, 5.582, 17.823], [7.167, 8.194, 16.469], [0.152, 9.718, 17.754], [6.21, 9.113, 21.82], [6.17, 7.367, 23.777], [0.91, 3.693, 17.286], [6.908, 8.794, 14.017], [6.165, 3.87, 23.775], [2.211, 5.622, 23.407], [4.674, 5.87, 17.944], [0.958, 2.115, 21.819], [7.831, 9.812, 18.433], [9.163, 0.759, 18.459], [6.209, 5.617, 21.819], [7.55, 1.99, 18.851], [0.96, 5.615, 21.821], [10.313, 4.78, 19.38], [10.154, 0.239, 20.207], [3.357, 0.373, 23.825], [8.931, 2.114, 22.011], [2.369, 10.37, 19.709], [0.92, 7.366, 23.782], [0.916, 0.371, 23.776], [7.389, 4.536, 14.969], [5.869, 5.691, 19.471], [4.83, 7.318, 20.263], [10.047, 0.366, 22.302], [0.178, 7.389, 9.759], [7.632, 3.187, 16.744], [9.538, 5.113, 14.339], [9.138, 1.564, 16.636], [1.55, 2.053, 16.127], [6.662, 3.369, 13.452], [5.518, 0.092, 14.222], [10.213, 7.346, 20.127], [4.01, 5.621, 12.272], [4.17, 2.752, 14.299], [1.489, 9.585, 14.86], [2.113, 0.637, 11.474], [2.614, 8.15, 16.526], [0.484, 1.413, 12.906], [1.116, 4.914, 10.093], [4.082, 8.721, 14.321], [0.039, 0.819, 15.159], [2.803, 4.523, 13.917], [4.225, 5.939, 14.931], [5.45, 7.027, 13.581]]}, "structure_after_r2SCAN": {"cell_angstrom": [10.5, 10.5, 29.0], "elements": "Si O O Si O O Si O O O O O O O O O O O Si Si O Si O O O O Si Si O O Si O O Si Si O Si O Si Si O O O O Si Si O O O O O O O Si Si O O O Si Si Si O O Si O O O Si O O O Si O Hf Hf O Hf O O O Hf O O Hf O O O O O O Hf Hf Hf O O O O Hf O Hf Hf O O Hf Hf O O Hf O Hf Hf O Hf O Hf O Hf O O O O O Hf O O Hf O O O Hf O O O O O O O O O O O Hf O Hf O Dy Dy O O Dy Dy O O O O Sm O O O O Sm Dy O Dy", "tags": "11011001011100100110111101100100010001010000011110010010001101101000101011122212211221222112121122221112122112222112111122112212112121122122111211111111111111111111", "positions_angstrom": [[5.061, 9.428, 10.902], [3.543, 6.708, 9.665], [6.627, 9.704, 5.31], [8.138, 8.51, 14.343], [7.186, 7.136, 18.119], [6.718, 4.893, 7.504], [4.509, 2.993, 8.217], [5.871, 2.95, 9.103], [7.6, 8.615, 7.601], [5.24, 8.814, 17.343], [3.735, 0.395, 15.281], [6.434, 9.301, 10.064], [5.556, 5.339, 5.166], [1.045, 4.351, 5.827], [3.92, 9.808, 9.79], [8.348, 3.036, 8.167], [1.243, 9.675, 5.441], [7.599, 4.61, 10.107], [0.655, 6.245, 10.799], [0.204, 8.68, 6.217], [0.304, 1.987, 18.146], [3.068, 9.41, 14.947], [8.651, 3.336, 12.792], [7.17, 5.984, 12.247], [4.457, 6.346, 7.286], [9.157, 7.344, 13.901], [3.578, 6.682, 11.266], [7.862, 9.688, 6.386], [9.864, 2.401, 6.13], [10.128, 3.035, 10.566], [4.021, 10.445, 8.326], [7.293, 3.114, 5.718], [2.915, 6.08, 5.193], [1.028, 3.348, 9.784], [3.371, 5.82, 8.349], [4.822, 3.277, 6.637], [7.117, 3.914, 8.747], [9.038, 9.396, 9.689], [1.555, 5.878, 6.083], [8.05, 5.96, 10.914], [3.652, 4.265, 8.766], [3.831, 10.454, 5.206], [1.917, 5.953, 7.664], [3.85, 1.557, 8.416], [6.113, 4.17, 6.165], [10.114, 2.965, 12.198], [4.541, 8.007, 11.586], [9.65, 5.918, 11.402], [4.847, 0.118, 11.97], [1.891, 1.73, 6.059], [5.171, 9.845, 7.345], [0.552, 4.08, 12.98], [8.015, 0.734, 6.875], [0.844, 2.901, 6.563], [6.819, 8.413, 17.166], [9.223, 9.119, 5.708], [2.683, 10.059, 7.491], [0.941, 3.118, 8.177], [0.109, 9.027, 9.419], [7.692, 8.622, 9.253], [2.395, 0.167, 6.004], [1.979, 6.636, 11.781], [9.244, 9.556, 14.795], [8.362, 2.306, 6.696], [1.047, 10.028, 10.213], [4.749, 7.971, 5.287], [0.517, 7.113, 5.825], [4.431, 6.442, 5.672], [7.796, 7.108, 9.802], [0.293, 8.938, 7.824], [2.18, 2.525, 10.548], [5.069, 9.499, 5.746], [2.307, 7.616, 18.877], [5.412, 2.006, 18.701], [0.658, 8.973, 18.897], [3.559, 8.991, 21.355], [4.676, 7.243, 21.644], [6.041, 0.24, 23.117], [9.497, 7.153, 16.478], [3.558, 5.496, 21.356], [4.674, 0.242, 21.642], [2.556, 4.273, 15.914], [7.355, 4.681, 17.97], [7.34, 8.985, 22.745], [3.559, 1.994, 21.354], [6.694, 1.952, 14.278], [8.809, 5.489, 21.356], [6.086, 1.986, 21.158], [8.484, 0.236, 23.167], [1.2, 6.392, 14.692], [9.004, 5.902, 17.896], [2.091, 8.99, 22.749], [1.466, 5.706, 19.246], [3.235, 3.744, 23.168], [5.372, 2.678, 16.751], [5.001, 3.778, 19.532], [8.484, 3.734, 23.166], [4.674, 3.744, 21.642], [8.489, 7.238, 23.173], [7.336, 1.985, 22.743], [1.905, 1.765, 19.219], [4.832, 0.213, 19.524], [3.418, 1.827, 17.929], [2.088, 1.992, 22.744], [3.57, 2.432, 15.832], [0.792, 3.742, 23.118], [8.811, 8.985, 21.355], [2.948, 6.297, 16.317], [2.081, 3.827, 18.932], [9.928, 7.237, 21.647], [9.924, 3.737, 21.643], [0.84, 8.98, 21.165], [7.339, 5.486, 22.745], [9.549, 4.357, 16.199], [3.986, 8.954, 18.904], [3.24, 7.244, 23.175], [0.285, 8.06, 15.367], [1.16, 5.798, 17.299], [7.001, 8.051, 15.515], [0.219, 9.562, 17.041], [6.087, 8.984, 21.161], [6.047, 7.238, 23.118], [0.763, 3.699, 17.036], [7.032, 8.98, 13.257], [6.042, 3.74, 23.116], [2.088, 5.492, 22.748], [4.34, 5.77, 17.568], [0.836, 1.986, 21.16], [7.778, 9.646, 17.465], [8.948, 0.686, 17.882], [6.087, 5.487, 21.16], [7.386, 1.797, 18.294], [0.837, 5.486, 21.162], [10.153, 4.57, 18.932], [9.959, -0.007, 19.545], [3.235, 0.243, 23.167], [8.808, 1.985, 21.352], [2.254, 10.222, 19.1], [0.797, 7.237, 23.123], [0.793, 0.242, 23.118], [7.096, 4.805, 14.643], [5.768, 5.598, 18.869], [4.836, 7.297, 19.624], [9.925, 0.236, 21.643], [0.422, 7.5, 9.864], [7.436, 3.128, 16.187], [9.325, 5.208, 14.085], [9.032, 1.61, 16.133], [1.492, 2.146, 15.814], [6.339, 3.643, 13.073], [5.671, 0.122, 13.992], [10.154, 7.163, 19.39], [4.285, 5.537, 12.13], [4.034, 3.055, 13.921], [1.668, 9.682, 14.11], [2.187, 0.642, 11.595], [2.524, 8.376, 16.113], [0.275, 1.517, 12.605], [1.221, 4.96, 10.023], [4.329, 8.761, 14.172], [0.081, 0.861, 14.766], [2.604, 4.79, 13.6], [4.061, 6.074, 14.703], [5.651, 7.002, 13.667]]}, "notes_on_the_results": {"known_limit": "Where our DFT code holds a lanthanide's 4f shell in the core, it uses pslibrary's PAW files with an added f projector. That projector was set by agreement with VASP, so a repeat in VASP isn't wholly independent. "}, "run_times": ["melt and quench of 2 cells with the learned potential PET-MAD, 64 runs (164 atoms): 2,102 to 5,793 s each on 4 vCPUs (AMD EPYC, Intel Xeon).", "r²SCAN relaxation in our DFT code, 128 runs (164 atoms): 162 to 1,256 s each on 16 vCPUs (AMD EPYC, Intel Xeon).", "HSE06 single point in our DFT code, 4 runs (164 atoms): 432 to 1,277 s each on 16 vCPUs (AMD EPYC, Intel Xeon)."]}